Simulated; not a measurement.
{"formula": "MgZnAl3", "space_group": "P2_1/m", "property": "relaxed structure and formation energy", "method": {"name": "r²SCAN", "program": "dft", "known_error": "On alloys and other crystals with few anions or none in our tests, it missed measured formation enthalpies by 0.05 eV per atom and volumes by 1.5% on average. Its competing phases and elements may have used any of our builds. Put on one zero, their energies agreed within 0.13 meV per atom in nine of ten, but about one magnetic run in fifty ended in another state."}, "notes": ["A learned potential took the relaxation's first steps, and DFT finished it. No distortion of lower symmetry was looked for, except any that an order of spins or orbitals brings, so the crystal may be unstable against one.", "The hull is built from a list of measured and predicted phases of these elements, in the same method. Most of those were relaxed by a learned potential and then loosely by DFT, which in a few left the potential's cell as it was.", "The states at the Fermi level are averaged over about 0.1 eV.", "A label such as Al1 counts that element's sites, in the structure's order.", "The formation energy is relative to hcp Mg, hcp Zn and fcc Al.", "Our list of phases has no other structure of this formula, so none was compared."], "structure": {"cell": {"a": 5.156, "b": 5.466, "c": 6.382, "beta": 103.67}, "sites": [["Mg", "2e", 0.1545, 0.25, 0.187], ["Zn", "2e", 0.9011, 0.25, 0.7263], ["Al", "2e", 0.5955, 0.25, 0.984], ["Al", "4f", 0.2979, 0.0003, 0.6255]], "relaxed_in": "r²SCAN", "before_relaxation": {"source": "a calculated one from the Alexandria database", "space_group": "P2_1/m", "cell": {"a": 5.219, "b": 5.463, "c": 6.526, "beta": 104.66}, "sites": [["Mg", "2e", 0.1535, 0.25, 0.1856], ["Zn", "2e", 0.9043, 0.25, 0.7308], ["Al", "2e", 0.5939, 0.25, 0.9853], ["Al", "4f", 0.3004, 0.0015, 0.6236]]}}, "values": {"formation_energy_eV_per_atom": 0.052, "energy_above_hull_meV_per_atom": 106, "cohesive_energy_eV_per_atom": 2.74, "band_gap_eV": 0.0, "states_at_fermi_level_per_eV_per_atom": 0.35, "unenhanced_sommerfeld_coefficient_mJ_per_K2_per_mol_of_atoms": 0.83, "density_g_per_cm3": 3.24, "volume_Å3_per_atom": 17.47, "magnetic_order": "none", "dimensions_of_bonding": 3, "is_polar": false, "nearest_neighbours_Å": {"Zn–Al": 2.53, "Mg–Zn": 2.82}, "neighbours": {"Mg": "3 Zn (2 at 2.82 and 1 at 2.92 Å) and 10 Al at 2.87 to 3.31 Å", "Zn": "5 Al (1 at 2.53, 2 at 2.62 and 2 at 2.66 Å) and 3 Mg (2 at 2.82 and 1 at 2.92 Å)", "Al1": "1 Zn at 2.53 Å, 6 Al (2 at 2.78, 2 at 2.79 and 2 at 2.93 Å) and 4 Mg (2 at 2.87 and 2 at 3.31 Å)", "Al2": "2 Zn at 2.62 and 2.66 Å, 6 Al at 2.73 to 3.11 Å and 3 Mg (1 at 3.04, 1 at 3.11 and 1 at 3.17 Å)"}, "shortest_distances_of_other_pairs_Å": {"Mg–Mg": 3.73}, "lowest_mixture_of_other_formulas": [{"formula": "Al", "share_of_atoms": 0.4}, {"formula": "MgAl2", "space_group": "P6_3/mmc", "share_of_atoms": 0.3, "formation_energy_eV_per_atom": -0.012, "structure_is_from": "the Materials Project"}, {"formula": "MgZn2", "space_group": "P6_3/mmc", "share_of_atoms": 0.3, "formation_energy_eV_per_atom": -0.165, "structure_is_from": "the Materials Project"}], "energy_above_that_mixture_meV_per_atom": 106}, "notes_on_the_results": {"notes": ["No moments survive from a start with parallel spins."]}, "run_times": {"relaxation_and_ground_state": ["The learned potential PET-MAD, first guess at the structure, which DFT may not use (10 atoms): 12 s on 4 vCPUs (AMD EPYC).", "r²SCAN single point, 2 runs (10 atoms): 11 s (60 k-points, spin-polarised) and 16 s (200 k-points, light settings) on 4 vCPUs (Intel Xeon).", "r²SCAN single point, 2 runs (10 atoms): 6 s (480 k-points) and 7 s (200 k-points, spin-polarised, light settings) on 16 vCPUs (AMD EPYC).", "r²SCAN relaxation (10 atoms, 224 k-points, 5 steps): 8 s on 16 vCPUs (AMD EPYC).", "r²SCAN single point with band energies (10 atoms, 240 k-points, bands at 386 k-points): 8 s on 16 vCPUs (AMD EPYC).", "Together these used 10 vCPU-minutes."]}}